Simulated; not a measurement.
{"formula": "LiTaO3", "space_group": "Pnma", "property": "surface energy and band edges", "of": {"face": "(0 1 1)", "termination": "half a plane of O, with half a plane of Li at 0.24 Å, half a plane of O at 0.47 Å and TaO at 1.50 Å beneath it as cut"}, "method": {"name": "r²SCAN on a slab, with HSE06 for the band edges that are marked so", "program": "dft", "known_error": "In our tests on ten faces, ionisation energies were on average 0.4 eV off in HSE06 and 0.8 in r²SCAN, and up to 1.1 and 1.7 too low (MgO), and seven faces' affinities 0.3 and 0.4 eV off on average, and up to 0.9 and 1.2; the surface energy is untested."}, "notes": ["The cut isn't flat, but goes round some atoms.", "The cut breaks 12.2 Li–O (1.93 to 2.37 Å) and 8.1 Ta–O (1.91 to 2.07 Å) bonds per nm², for the two new faces together.", "The slab is bare and stoichiometric. A learned potential (PET-OMat) chose its cut and starting positions, from which r²SCAN relaxed it, with its middle held. A reconstruction may have been missed.", "The values leave out spin–orbit coupling.", "The remaining notes are on the crystal's structure and ground state.", "In a wide-gap oxide of Ti, V, Nb, Ta, Mo or W, the gap in r²SCAN is typically 0 to 15% below the measured edge of absorption, by our tests."], "caution": "Some of these results are doubtful; see the notes after them.", "values": {"surface_energy_J_per_m2": 0.75, "ionisation_energy_eV": 7.91, "electron_affinity_eV": 4.73, "ionisation_energy_hse06_eV": 8.76, "electron_affinity_hse06_eV": 4.49, "gap_at_face_eV": 3.18, "tensile_surface_stress_averaged_over_directions_N_per_m": -2.9, "outer_atoms_move_out_from_slab_middle_A": {"O": -0.17}}, "structure": {"cell": {"a": 5.076, "b": 8.499, "c": 4.702}, "sites": [["Li", "4a", 0, 0, 0], ["Ta", "4c", 0.0564, 0.25, 0.4431], ["O", "4c", 0.3917, 0.25, 0.6924], ["O", "8d", 0.2022, 0.6023, 0.7068]], "relaxed_in": "r²SCAN", "starting_structure": "a calculated one from the Materials Project", "slab": {"atoms": 100, "thickness_A": 20.6, "surface_cell": {"a": 5.08, "b": 9.71, "gamma": 90.0}}}, "ground_state": {"method": "r²SCAN", "program": "dft", "energy_above_hull_meV_per_atom": 111, "magnetic_order": "none"}, "notes_on_the_results": {"notes": ["Relaxing moves O atoms by up to 1.3 Å, so the values are of a face that has rearranged, and may no longer end as it was cut.", "Another cut of this face gives 0.75 J/m².", "The remaining notes are on the crystal's structure and ground state.", "The crystal lies 111 meV per atom above another structure of this formula, a measured one (COD 2101846) in space group R3c."]}, "run_times": {"this_property": ["The learned potential PET-OMat, first guess at the structure, which DFT may not use (20 atoms): 12 s on 4 vCPUs (Intel Xeon).", "The learned potential PET-OMat, screening and relaxations of candidate slabs, 3 runs (at most 128 atoms): from 2.6 min (1 face) to 16 min (12 faces) on 16 vCPUs (AMD EPYC), summing to 24 min.", "r²SCAN relaxation in a fixed cell, 8 runs (cell with vacuum): from 25 s (60 atoms, 8 k-points, 6 steps) to 95 s (100 atoms, 8 k-points, 9 steps) on 16 vCPUs (AMD EPYC), summing to 7.5 min.", "r²SCAN single point, 12 runs (cell with vacuum): from 15 s (60 atoms, 6 k-points) to 56 s (100 atoms, 12 k-points) on 16 vCPUs (AMD EPYC), summing to 5.5 min.", "r²SCAN single point, 3 runs: from 12 s (20 atoms, 72 k-points) to 13 s (40 atoms, 3×3×3 k-mesh) on 4 vCPUs (AMD EPYC), summing to 37 s.", "r²SCAN single point with band energies, 4 runs (cell with vacuum): from 79 s (100 atoms, 12 k-points, bands at 18 k-points) to 1.9 min (100 atoms, 12 k-points, bands at 22 k-points) on 16 vCPUs (AMD EPYC), summing to 6.2 min.", "r²SCAN single point with band energies, 2 runs (20 atoms, bands at 1 k-point): 9 s (32 k-points) and 10 s (54 k-points) on 4 vCPUs (AMD EPYC).", "HSE06 single point (20 atoms, 32 k-points): 7 s on 16 vCPUs (AMD EPYC).", "HSE06 single point, 4 runs (cell with vacuum): from 9.2 min to 18 min (both of those: 60 atoms, 6 k-points) on 16 vCPUs (AMD EPYC), summing to 58 min.", "Together these used 27 vCPU-hours.", "These runs were for 4 cuts of its faces together."]}}